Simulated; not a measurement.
{"formula": "TmN", "space_group": "Fm-3m", "property": "lattice thermal conductivity", "of": {"temperature_K": 300}, "method": {"name": "the phonons' Boltzmann equation with three-phonon, four-phonon and isotope scattering, and wave-like tunnelling between branches, on forces from r²SCAN", "program": "Our DFT code, phono3py 4.13 and FourPhonon 1.3, with our own scripts for the force constants", "known_error": "In our test of r²SCAN near 300 K on 44 crystals that are bonded in three dimensions, it lay typically 13% above single crystals' measured values and 50% above polycrystals', and one in ten was off by a factor of 2."}, "notes": ["In our runs in r²SCAN the transverse optical mode of such rare-earth nitrides was soft, and imaginary in LaN, NdN and SmN, whose measured structures are cubic. Other calculations also find cubic LaN unstable at 0 K, but stable at 500 K (Chen et al., arXiv:2104.12879). So the real mode may be much stiffer at room temperature, and any value that rests on it is doubtful.", "The conductivity is a mean over directions, for the perfect lattice as it is at 0 K, whether or not that survives to this temperature.", "The force constants were fitted to the forces in 72 randomly displaced supercells, with Born charges found by perturbation theory in our DFT code with r²SCAN.", "The strongest bonds set the cubic forces' share, which says little of a loosely held atom.", "The carriers' medians are weighted by the heat that each mode carries, and that of the free path needn't be the product of the other two. These medians follow whichever modes still carry the heat, so more scattering can raise them.", "Branches are counted from the lowest at each wavevector.", "The phonons' mesh has 9,261 wavevectors, and a listed mode's share of the heat is that of all its equivalent wavevectors together. The modes nearest Γ also stand for the longer waves that the mesh misses, so their shares, and those of the lowest frequencies, depend on the mesh.", "The grains' walls are taken to scatter every phonon.", "The 4f levels of Tm, which scatter phonons and hold heat in a real crystal, are left out.", "Wavevectors q are in the reciprocal axes of the conventional cell.", "Our tests of these vibrations against measurement had no crystal with a partly filled 4f shell in the core.", "The remaining notes are on the crystal's structure and ground state.", "Tm is calculated as trivalent, with its 4f electrons held in the core, so their moment and levels are left out. Its PAW file is pslibrary's, regenerated with an added f projector that was set by agreement with VASP.", "Tm's empty 4f level may really lie below the conduction band, and narrow the gap."], "values": {"conductivity_W_per_m_K": 28, "isotopically_pure_conductivity_W_per_m_K": 28, "conductivity_in_100_nm_grains_W_per_m_K": 17, "frequency_below_which_heat_is_carried_in_100_nm_grains_cm-1": {"50%": 129, "90%": 362}, "percent_of_heat_by_the_lowest_three_branches_in_100_nm_grains": 85, "lattice_thermal_diffusivity_mm2_per_s": 11, "isochoric_heat_capacity_MJ_per_m3_K": 2.52, "heat_carriers": {"median_free_path_nm": 39, "median_speed_km_per_s": 2.8, "median_lifetime_ps": 15, "percent_of_heat_capacity_that_carries_half_the_heat": 5.3}, "frequency_below_which_heat_is_carried_cm-1": {"50%": 118, "90%": 259}, "percent_of_heat_by_frequency_cm-1": {"0 to 50": 18, "50 to 100": 21, "100 to 150": 39, "150 to 200": 11, "200 to 250": 1, "250 to 300": 0, "300 to 350": 2, "350 to 400": 5, "over 400": 3}, "percent_of_heat_by_branch": {"1": 15, "2": 38, "3": 36, "4": 4, "5": 5, "6": 1}, "modes_that_carry_the_most_heat": [{"branch": 3, "at": "q = (1/21, 1/21, 1/21)", "equivalent_wavevectors": 8, "frequency_cm-1": 34, "speed_km_per_s": 5.9, "lifetime_ps": 230, "percent_of_heat": 7.0}, {"branch": 1, "at": "q = (2/21, 0, 0)", "equivalent_wavevectors": 6, "frequency_cm-1": 24, "speed_km_per_s": 3.4, "lifetime_ps": 280, "percent_of_heat": 2.0}, {"branch": 2, "at": "q = (2/21, 0, 0)", "equivalent_wavevectors": 6, "frequency_cm-1": 24, "speed_km_per_s": 3.4, "lifetime_ps": 280, "percent_of_heat": 2.0}, {"branch": 2, "at": "q = (2/21, 2/21, 0)", "equivalent_wavevectors": 12, "frequency_cm-1": 33, "speed_km_per_s": 3.3, "lifetime_ps": 170, "percent_of_heat": 1.9}, {"branch": 3, "at": "q = (1/7, 1/21, 1/21)", "equivalent_wavevectors": 24, "frequency_cm-1": 64, "speed_km_per_s": 5.5, "lifetime_ps": 23, "percent_of_heat": 1.3}, {"branch": 3, "at": "q = (5/21, 1/7, 1/21)", "equivalent_wavevectors": 48, "frequency_cm-1": 108, "speed_km_per_s": 4.8, "lifetime_ps": 15, "percent_of_heat": 1.2}, {"branch": 3, "at": "q = (5/21, 1/7, 1/7)", "equivalent_wavevectors": 24, "frequency_cm-1": 121, "speed_km_per_s": 4.9, "lifetime_ps": 31, "percent_of_heat": 1.2}, {"branch": 3, "at": "q = (2/7, 4/21, 2/21)", "equivalent_wavevectors": 48, "frequency_cm-1": 134, "speed_km_per_s": 4.4, "lifetime_ps": 18, "percent_of_heat": 1.1}], "heat_capacity_weighted_anharmonic_linewidth_percent_of_frequency": 1.4, "cubic_forces_at_classical_thermal_displacements_percent_of_harmonic": 11, "four_phonon_percent_of_heat_carrying_phonons_scattering": 13, "tunnelling_percent_of_conductivity": 0}, "structure": {"cell": {"a": 4.783}, "sites": [["Tm", "4a", 0, 0, 0], ["N", "4b", 0.5, 0.5, 0.5]], "relaxed_in": "r²SCAN", "starting_structure": "a measured one from the Crystallography Open Database"}, "ground_state": {"method": "r²SCAN", "program": "our DFT code", "energy_above_hull_meV_per_atom": 0, "magnetic_order_without_4f_moments": "none"}, "notes_on_the_results": {"notes": ["The conductivity would be 18% higher without four-phonon scattering, and 6% lower in the relaxation-time approximation.", "Our own correction for the longest sound waves, which phono3py's mesh samples poorly, gives 6% of the conductivity.", "By the fitted force constants, the lowest optical mode at Γ is 208 cm⁻¹, with 92% of its kinetic energy on N; and the lowest mode of the waves that double the cell, at L, is 104 cm⁻¹, moving the atoms mostly across the wavevector, with 100% of its kinetic energy on Tm. A mode can be low because its atoms are heavy, so these shares needn't show which atom is held most loosely.", "A separate calculation of its harmonic spectrum, by frozen waves, found no imaginary mode at its own wavevectors.", "The remaining notes are on the crystal's structure and ground state.", "At its size, the gap in r²SCAN is typically 20 to 40% too narrow, by our tests, and can be under half the real one."]}, "run_times": {"this_property": ["Drawing of randomly displaced supercells: 1 s on 4 vCPUs (Intel Xeon).", "Our DFT code, r²SCAN single point, 72 runs: from 11 s (18 atoms, 20 k-points) to 27 s (32 atoms, 18 k-points) on 4 vCPUs (AMD EPYC), summing to 21 min.", "Our DFT code, r²SCAN single point, 4 runs (30 atoms): from 12 s (32 k-points) to 15 s (36 k-points) on 16 vCPUs, summing to 57 s.", "Our DFT code, r²SCAN DFPT permittivity and Born charges with their ground state (2 atoms, 9×9×9 k-mesh, 12×12×12 k-mesh for the field's response in a reduced basis, 16×16×16 k-mesh for the sum of the electric susceptibility): 24 s on 4 vCPUs (AMD EPYC).", "phono3py and FourPhonon, phonon Boltzmann transport with three-phonon scattering and randomly sampled four-phonon processes, after a fit of force constants to given forces (2 atoms, 9,261 three-phonon q-points): 98 s on 16 vCPUs (AMD EPYC).", "Together these used 2.1 vCPU-hours."]}}